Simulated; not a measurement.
{"formula": "Sc3Ru2PdGa3", "space_group": "P-62m", "property": "plasma frequency and Fermi velocity", "method": {"name": "r²SCAN", "program": "The DFT code and BoltzTraP2 26.3.1", "known_error": "In our tests on 28 metals, its plasma frequencies missed the measured ones by 13% in the median and were mostly too high, most of all in the magnets Fe and FeSn, at 1.7 and 2.6 times the measured."}, "notes": ["BoltzTraP2 interpolated the bands from 740 irreducible k-points. The sums over the Fermi surface are at 300 K, without spin–orbit coupling. The plasma frequency is Drude's, unscreened. All electrons are taken to have one mean free path λ, which isn't calculated. Correlations that make electrons heavier are left out."], "values": {"plasma_frequency_eV": 3.55, "rms_fermi_velocity_1e5_m_per_s": 3.63, "resistivity_times_mean_free_path_1e-16_ohm_m2": 16.0, "lowest_plasma_frequency_eV": 2.91, "highest_plasma_frequency_eV": 4.57, "resistivity_times_mean_free_path_along_best_axis_1e-16_ohm_m2": 10.2, "resistivity_times_mean_free_path_along_worst_axis_1e-16_ohm_m2": 22.1}, "structure": {"cell": {"a": 7.191, "c": 3.368}, "sites": [["Sc", "3f", 0.3965, 0, 0], ["Ru", "2d", "1/3", "2/3", 0.5], ["Pd", "1a", 0, 0, 0], ["Ga", "3g", 0.7222, 0, 0.5]], "relaxed_in": "r²SCAN", "starting_structure": "a calculated one from the Open Quantum Materials Database"}, "ground_state": {"method": "r²SCAN", "program": "dft", "energy_above_hull_meV_per_atom": 58, "magnetic_order": "none"}, "notes_on_the_results": {"notes": ["The plasma frequency is 2.91 eV in the ab plane and 4.57 along c, with a root mean square of 3.55. On their own k-mesh, these sums have 0.61 states per eV and atom at the Fermi level.", "The resistivity times λ is 22.1 × 10⁻¹⁶ Ω m² in the ab plane and 10.2 along c, with a harmonic mean of 16.0."]}, "run_times": {"this_property": ["r²SCAN single point with band energies, 2 runs (9 atoms, 432 k-points): 19 s (bands at 64 k-points) and 24 s (bands at 132 k-points) on 4 vCPUs (AMD EPYC).", "r²SCAN single point with band energies, 5 runs (9 atoms, 432 k-points): from 13 s (bands at 294 k-points) to 22 s (bands at 320 k-points) on 16 vCPUs, summing to 91 s.", "BoltzTraP2, band interpolation and Boltzmann transport, 4 runs (9 atoms, 6 bands): from 4 s (64 irreducible k-points) to 8 s (740 irreducible k-points) on 4 vCPUs (AMD EPYC), summing to 22 s.", "Together these used 29 vCPU-minutes."]}}